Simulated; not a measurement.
{"formula": "Y6ZnSe2S3", "space_group": "C2/m", "property": "relaxed structure and formation energy", "method": {"name": "r²SCAN", "program": "dft", "known_error": "On compounds other than oxides and halides in our tests, it missed measured formation enthalpies by 0.06 eV per atom and volumes by 1.6% on average. Its competing phases and elements may have used any of our builds. Put on one zero, their energies agreed within 0.13 meV per atom in nine of ten, but about one magnetic run in fifty ended in another state."}, "notes": ["A learned potential took the relaxation's first steps, and DFT finished it. No distortion of lower symmetry was looked for, except any that an order of spins or orbitals brings, so the crystal may be unstable against one.", "The hull is built from a list of measured and predicted phases of these elements, in the same method. Most of those were relaxed by a learned potential and then loosely by DFT, which in a few left the potential's cell as it was.", "In our tests the cohesive energies of 22 transition metals missed by 0.4 eV per atom on average, and a compound carries its elements' errors in proportion.", "The states at the Fermi level are averaged over about 0.1 eV.", "A label such as Y1 counts that element's sites, in the structure's order.", "Our list of phases has no other structure of this formula, so none was compared."], "values": {"formation_energy_eV_per_atom": -1.884, "energy_above_hull_meV_per_atom": 10, "cohesive_energy_eV_per_atom": 5.23, "band_gap_eV": 0.0, "states_at_fermi_level_per_eV_per_atom": 0.34, "unenhanced_sommerfeld_coefficient_mJ_per_K2_per_mol_of_atoms": 0.81, "density_g_per_cm3": 5.18, "volume_Å3_per_atom": 22.78, "magnetic_order": "none", "dimensions_of_bonding": 3, "is_polar": false, "nearest_neighbours_Å": {"Y–S": 2.79, "Y–Zn": 2.8, "Y–Se": 2.88}, "neighbours": {"Y1": "1 Zn at 2.81 Å, 3 S (2 at 2.82 and 1 at 2.87 Å) and 2 Se at 2.88 Å", "Y2": "3 S (2 at 2.79 and 1 at 2.83 Å), 1 Zn at 2.80 Å and 2 Se at 2.88 and 2.89 Å", "Zn": "6 Y (4 at 2.80 and 2 at 2.81 Å) [octahedron]", "Se": "6 Y (4 at 2.88 and 2 at 2.89 Å)", "S1": "6 Y (4 at 2.79 and 2 at 2.87 Å)", "S2": "6 Y (2 at 2.79, 2 at 2.82 and 2 at 2.83 Å)"}, "shortest_distances_of_other_pairs_Å": {"Y–Y": 3.85}, "lowest_mixture_of_other_formulas": [{"formula": "Y6ZnS5", "space_group": "C2/m", "share_of_atoms": 0.6, "formation_energy_eV_per_atom": -1.964, "structure_is_from": "Alexandria"}, {"formula": "Y6ZnSe5", "space_group": "C2/m", "share_of_atoms": 0.4, "formation_energy_eV_per_atom": -1.788, "structure_is_from": "Alexandria"}], "energy_above_that_mixture_meV_per_atom": 10}, "structure": {"cell": {"a": 6.967, "b": 12.057, "c": 6.912, "beta": 109.64}, "sites": [["Y", "4i", 0.2379, 0, 0.7434], ["Y", "8j", 0.2467, 0.1618, 0.2551], ["Zn", "2a", 0, 0, 0], ["Se", "4g", 0, 0.3342, 0], ["S", "2d", 0, 0.5, 0.5], ["S", "4h", 0, 0.1714, 0.5]], "relaxed_in": "r²SCAN", "before_relaxation": {"source": "a calculated one from the Alexandria database", "space_group": "C2/m", "cell": {"a": 6.984, "b": 12.071, "c": 6.918, "beta": 109.58}, "sites": [["Y", "4i", 0.2396, 0, 0.7395], ["Y", "8j", 0.2496, 0.1637, 0.2583], ["Zn", "2a", 0, 0, 0], ["Se", "4g", 0, 0.3344, 0], ["S", "2d", 0, 0.5, 0.5], ["S", "4h", 0, 0.1706, 0.5]]}}, "notes_on_the_results": {"notes": ["Through its 2 Se and 3 S, each Y shares edges with 8 Y, and corners with 9 Y (Y–S/Se–Y 88 to 180°). That count leaves out Zn.", "The formation energy is relative to hcp Y (ferromagnetic in r²SCAN, unlike the real metal; the moments lower that metal by about 40 meV per Y atom), hcp Zn, trigonal Se and orthorhombic S₈.", "No lower state came from starting with parallel spins."]}, "run_times": {"relaxation_and_ground_state": ["The learned potential PET-MAD, first guess at the structure, which DFT may not use (12 atoms): 10 s on 4 vCPUs (Intel Xeon).", "r²SCAN single point, 2 runs (12 atoms): 15 s (5×5×5 k-mesh, light settings) and 23 s (36 k-points, spin-polarised) on 4 vCPUs (AMD EPYC).", "r²SCAN single point, 3 runs (12 atoms): from 8 s (5×5×5 k-mesh, spin-polarised, light settings) to 13 s (7×7×7 k-mesh) on 16 vCPUs (AMD EPYC), summing to 31 s.", "r²SCAN relaxation (12 atoms, 135 k-points, 5 steps): 15 s on 16 vCPUs (AMD EPYC).", "r²SCAN single point with band energies (12 atoms, 192 k-points, bands at 272 k-points): 19 s on 16 vCPUs (AMD EPYC).", "Together these used 21 vCPU-minutes."]}}